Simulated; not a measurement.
{"formula": "AlAsO3", "space_group": "R-3", "property": "dielectric response", "method": {"name": "r²SCAN perturbation theory for the field, and r²SCAN+rVV10 finite displacements for the vibrations, at 0 K", "program": "dft", "known_error": "In our tests against measurements, in r²SCAN, electronic permittivities of main-group and closed-shell compounds were typically 4% too high (65 crystals), and static ones under 20 were 4% off (85, mostly measured at room temperature)."}, "notes": ["The indices and the reflectance, at normal incidence, hold well below the gap and above the vibrations, and the polarisability is by Clausius and Mossotti's relation. A single permittivity is a mean over directions, and the single index and the reflectance follow from the mean electronic permittivity. The principal indices are listed lowest first, and the birefringence is their spread.", "Tensors have x along a and y in the plane of a and b, and a Born tensor is that of the atom at its site's listed position, with a row for each direction of the field.", "The listed frequencies are harmonic, at Γ and transverse, with each degenerate set given once. Stability away from Γ wasn't calculated.", "The remaining notes are on the crystal's structure and ground state.", "The gap in r²SCAN+rVV10 is typically 20 to 30% too narrow, by our tests."], "structure": {"cell": {"a": 4.748, "c": 18.953}, "sites": [["Al", "6c", 0, 0, 0.1668], ["As", "6c", 0, 0, 0.4013], ["O", "18f", 0.0004, 0.3375, 0.5548]], "relaxed_in": "r²SCAN+rVV10", "starting_structure": "a calculated one from the Alexandria database"}, "values": {"static_permittivity": 7.0, "electronic_permittivity": 3.32, "ionic_permittivity": 3.68, "refractive_index": 1.82, "principal_refractive_indices": [1.747, 1.86, 1.86], "birefringence": 0.113, "reflectance_below_the_gap": 0.085, "electronic_polarisability_Å3_per_formula_unit": 6.43, "static_permittivity_tensor": [[7.94, 0, 0], [0, 7.94, 0], [0, 0, 5.13]], "electronic_permittivity_tensor": [[3.46, 0, 0], [0, 3.46, 0], [0, 0, 3.05]], "born_charges_e": [{"site": "Al", "mean": 3.11, "tensor": [[3.36, 0.02, 0], [-0.02, 3.36, 0], [0, 0, 2.61]]}, {"site": "As", "mean": 2.73, "tensor": [[2.93, -0.02, 0], [0.02, 2.93, 0], [0, 0, 2.32]]}, {"site": "O", "mean": -1.95, "tensor": [[-1.79, 0.54, -0.56], [0.54, -2.4, 1.06], [-0.28, 0.55, -1.64]]}], "infrared_active_frequencies_cm-1": [303, 330, 410, 536, 559, 580, 598, 725], "permittivity_that_each_adds": [0.2, 0.25, 0.43, 0.09, 2.21, 0.15, 0.0, 0.36], "other_optical_frequencies_cm-1": [192, 262, 281, 286, 472, 498, 536, 555, 693, 810], "highest_polar_longitudinal_frequency_cm-1": 854}, "ground_state": {"method": "r²SCAN+rVV10", "program": "dft", "energy_above_hull_meV_per_atom": 1, "magnetic_order": "none"}, "notes_on_the_results": {"notes": ["Of the 3.68 that the ions add to the mean permittivity, 2.21 comes from the vibration at 559 cm⁻¹ (kinetic energy 82% O), 0.43 from that at 410 cm⁻¹ (48% Al and 44% O) and 0.36 from that at 725 cm⁻¹ (79% O and 16% Al). The lowest vibration that adds 0.1 or more is at 303 cm⁻¹ (57% O and 33% As), and adds 0.20. The polar vibrations' mean frequency, weighted by what each adds and taken over inverse squares, is 488 cm⁻¹.", "The lowest optical vibration's kinetic energy is 88% As and 12% O, and the highest one's 93% O.", "The structure's symmetry forbids piezoelectricity."]}, "run_times": {"this_property": ["r²SCAN+rVV10 finite-difference Γ-point phonons with their ground state (10 atoms, 81 k-points): 20 s on 16 vCPUs (AMD EPYC).", "r²SCAN DFPT permittivity and Born charges with their ground state (10 atoms, 81 k-points, further k-points of its own for the field's response): 7 s on 4 vCPUs (AMD EPYC 9R45).", "Together these used 5.8 vCPU-minutes."]}}